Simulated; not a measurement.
{"formula": "Li3Nd2PmSe6", "space_group": "C2/m", "property": "electric field gradients and quadrupole couplings", "method": {"name": "r²SCAN", "program": "our DFT code", "known_error": "In our tests on 74 crystals, 83 quadrupole couplings of various elements lay typically 10% from the measured ones, and within 25% four times in five, though small ones can be far off."}, "notes": ["The gradients are for atoms at rest. Vzz is the tensor's principal value of largest size. A coupling is the size of eQVzz/h, for the isotope's tabulated quadrupole moment Q (Stone, IAEA, INDC(NDS)-0833, 2021). A site's number counts its element's sites in the structure's order.", "Any hyperfine field from the 4f moments of Nd and Pm is left out.", "The remaining notes are on the crystal's structure and ground state.", "Nd and Pm are calculated as trivalent, with their 4f electrons held in the core, so those moments and levels are left out. Their PAW files are pslibrary's, regenerated with an added f projector that was set by agreement with VASP.", "The gap in r²SCAN is typically 20 to 30% too narrow, by our tests."], "structure": {"cell": {"a": 7.258, "b": 12.572, "c": 6.968, "beta": 110.31}, "sites": [["Li", "2a", 0, 0, 0], ["Li", "4g", 0, 0.3344, 0], ["Nd", "4h", 0, 0.1668, 0.5], ["Pm", "2d", 0, 0.5, 0.5], ["Se", "4i", 0.2542, 0, 0.7573], ["Se", "8j", 0.2483, 0.1658, 0.2423]], "relaxed_in": "r²SCAN", "starting_structure": "a calculated one from the Alexandria database"}, "values": {"sites": {"Li1": {"Vzz_1e21_V_per_m2": 0.023, "asymmetry": 0.16, "Vzz_axis": "at 61° to its shortest bond (to Se)", "isotope": "7Li", "quadrupole_coupling_size_MHz": 0.022, "highest_NQR_line_MHz": 0.011}, "Li2": {"Vzz_1e21_V_per_m2": 0.022, "asymmetry": 0.12, "Vzz_axis": "at 55° to its shortest bond (to Se)", "isotope": "7Li", "quadrupole_coupling_size_MHz": 0.022, "highest_NQR_line_MHz": 0.011}, "Nd": {"Vzz_1e21_V_per_m2": null}, "Pm": {"Vzz_1e21_V_per_m2": null}, "Se1": {"Vzz_1e21_V_per_m2": -0.58, "asymmetry": 0.19}, "Se2": {"Vzz_1e21_V_per_m2": -0.53, "asymmetry": 0.27}}}, "ground_state": {"method": "r²SCAN", "program": "our DFT code", "energy_above_hull_meV_per_atom": 0, "magnetic_order_without_4f_moments": "none"}, "notes_on_the_results": {"notes": ["In 10²¹ V/m², Vzz comes out as +1.4 (asymmetry 0.02) at Nd and +1.07 (asymmetry 0.05) at Pm. That isn't given as a value, since the 4f electrons are frozen as a round shell, which leaves out their own gradient."]}, "run_times": {"this_property": ["Our DFT code, r²SCAN single point with electric field gradients (12 atoms, 135 k-points): 12 s on 4 vCPUs (AMD EPYC)."]}}